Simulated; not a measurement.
{"material": "amorphous Ga₀.₈Zr₀.₂O₁.₆ on GaN", "family": "amorphous insulators on GaN and silicon carbide", "design": {"channel": "GaN", "host": "Ga", "guest": "Zr", "share": 0.2, "nitrogen": 0}, "what": "one cell of amorphous Ga₀.₈Zr₀.₂O₁.₆", "formula": "Ga36Zr9O72", "method": "Quenched from the melt with the learned potential PET-MAD, which also gave the vibrations, and relaxed with its cell in r²SCAN (our DFT code). The gap with vibrations is from one snapshot, so its difference from the gap at rest is noisy. A gap is at Γ. It passes over one filled level for every 20 anions, and up to as many empty ones that are spread over fewer than ten atoms. The optical permittivity is from r²SCAN in VASP.", "check_against_measurements": {"summary": "Barriers for holes were compared with 18 photoemission values from three groups, mostly of simple oxides on GaN. A change of insulator within one group's values was 0.63 eV off, against 1.03 eV for predicting no change, but among the metal oxides alone it was hardly better than predicting no change. Barriers for electrons failed the same check (1.6 eV off, no better than no change), and oxynitrides, the interface's own dipole and the other properties are unchecked.", "properties": {"barrier for holes": {"bar": "missed, with an error in a change of 0.63 eV, where 0.5 was allowed and predicting no change gives 1.03", "least_change_taken_as_resolved": "0.65 eV"}}, "failed": {"barrier for electrons": "an error in a change of 1.63 eV, against a bar of 0.50 and 1.60 for predicting no change"}}, "known_limit": "Against 12 measured cases on GaN and SiC, ten of this method's conduction edges were within about 0.8 eV, as often high as low. MgO's was about 3 eV too low, and that of an oxide of Al and Ti 1.5 eV too high. So a change in the barrier for electrons between insulators was no better than predicting none.", "caveats": ["By our own rule, a cell is partly crystallised if its cations' strongest Bragg peak is over half a perfect crystal's. Glassy ones have 0.15 to 0.4 of it, and some lie between.", "The hybrid's gaps of these glasses can miss those of real films by about 2 eV either way. Silica's is 9.9 eV against a measured 8.9 (Afanas'ev and Stesmans, 2000), and MgO's barriers on GaN are 2.3 eV for holes and 0.1 for electrons, against a measured 1.2 and 2.8 (Supardan and colleagues, 2019)."], "quench_ps": 14.4, "partly_crystallised": false, "density_g_cm3": 4.884, "optical_permittivity_zz": 3.525, "gap_ev": {"r2scan": 3.282, "hse06": 4.415, "dielectric_dependent_pbe0": 5.492, "dielectric_dependent_pbe0_with_vibrations": 5.231}, "cations": {"Ga": {"anions_around": 4.417, "median_bond_angstrom": 1.879}, "Zr": {"anions_around": 6.222, "median_bond_angstrom": 2.115}}, "largest_force_left_ev_angstrom": 0.056, "structure_from_learned_potential": {"lattice_angstrom": [[11.561, 0.0, 0.0], [0.0, 11.561, 0.0], [0.0, 0.0, 11.561]], "sites_fractional": [["O", 0.7854, 0.6742, 0.1911], ["O", 0.9928, 0.8892, 0.5011], ["O", 0.4204, 0.5875, 0.1664], ["O", 0.0286, 0.0298, 0.2358], ["Ga", 0.9642, 0.2305, 0.4818], ["Ga", 0.0331, 0.8623, 0.1933], ["Ga", 0.4045, 0.5433, 0.3265], ["Ga", 0.6713, 0.4509, 0.4172], ["O", 0.1898, 0.2665, 0.2036], ["O", 0.5845, 0.3187, 0.4237], ["O", 0.8618, 0.1216, 0.4243], ["Ga", 0.5055, 0.1951, 0.6484], ["Zr", 0.6677, 0.652, 0.6308], ["O", 0.7336, 0.5045, 0.5654], ["Ga", 0.6755, 0.3701, 0.0526], ["Ga", 0.7122, 0.0853, 0.4639], ["Ga", 0.1928, 0.3765, 0.4558], ["O", 0.6754, 0.1211, 0.302], ["O", 0.7741, 0.9792, 0.5881], ["Ga", 0.9432, 0.4542, 0.3372], ["O", 0.4247, 0.9834, 0.9182], ["Ga", 0.4215, 0.2788, 0.4378], ["O", 0.3478, 0.8393, 0.1748], ["Ga", 0.8514, 0.7227, 0.3335], ["O", 0.3632, 0.7846, 0.7063], ["O", 0.4526, 0.2091, 0.0119], ["Ga", 0.3871, 0.1556, 0.1482], ["Zr", 0.3593, 0.9685, 0.7547], ["O", 0.8957, 0.8702, 0.29], ["O", 0.9613, 0.5609, 0.6851], ["O", 0.7552, 0.3806, 0.7784], ["O", 0.4469, 0.1232, 0.502], ["O", 0.997, 0.5951, 0.9312], ["Ga", 0.4633, 0.3061, 0.8886], ["O", 0.5299, 0.7215, 0.5399], ["O", 0.787, 0.7708, 0.6829], ["O", 0.5532, 0.5479, 0.7318], ["O", 0.024, 0.6952, 0.1777], ["O", 0.5665, 0.7444, 0.0184], ["Ga", 0.2837, 0.5826, 0.0798], ["Ga", 0.2964, 0.8857, 0.3207], ["Ga", 0.224, 0.0871, 0.4926], ["O", 0.7707, 0.4917, 0.0069], ["Zr", 0.1346, 0.6562, 0.3314], ["O", 0.1467, 0.8313, 0.3172], ["O", 0.9815, 0.4517, 0.1746], ["O", 0.5585, 0.4229, 0.9459], ["O", 0.5184, 0.9595, 0.663], ["Ga", 0.1594, 0.1138, 0.2261], ["O", 0.6731, 0.9994, 0.8562], ["Ga", 0.9659, 0.0024, 0.3831], ["Ga", 0.6109, 0.9824, 0.2474], ["Zr", 0.5791, 0.0691, 0.9825], ["O", 0.6175, 0.9487, 0.4127], ["O", 0.1112, 0.8881, 0.0602], ["O", 0.6982, 0.2198, 0.9935], ["O", 0.4388, 0.2292, 0.2752], ["O", 0.8432, 0.744, 0.972], ["Ga", 0.74, 0.2303, 0.8352], ["Ga", 0.107, 0.4846, 0.8868], ["O", 0.1794, 0.3966, 0.6277], ["Ga", 0.1162, 0.8661, 0.6068], ["O", 0.5713, 0.212, 0.8051], ["Ga", 0.665, 0.4947, 0.8525], ["O", 0.6546, 0.1494, 0.6044], ["O", 0.7518, 0.6101, 0.7936], ["O", 0.3064, 0.71, 0.9864], ["O", 0.7425, 0.7187, 0.4494], ["Ga", 0.1345, 0.4013, 0.155], ["O", 0.5804, 0.8, 0.2479], ["O", 0.1842, 0.5995, 0.7973], ["O", 0.3228, 0.6709, 0.3796], ["Ga", 0.3587, 0.7215, 0.5462], ["Ga", 0.9953, 0.238, 0.7605], ["O", 0.2033, 0.5397, 0.2172], ["O", 0.8672, 0.1531, 0.7947], ["Ga", 0.8509, 0.4388, 0.6614], ["O", 0.2298, 0.8828, 0.85], ["O", 0.2593, 0.0701, 0.1043], ["O", 0.6932, 0.9619, 0.1023], ["O", 0.3294, 0.5721, 0.6097], ["O", 0.2033, 0.4588, 0.0145], ["Ga", 0.5952, 0.7271, 0.3908], ["Ga", 0.2765, 0.7263, 0.8272], ["Zr", 0.9046, 0.6937, 0.8082], ["Ga", 0.4691, 0.7388, 0.1415], ["Ga", 0.4229, 0.4691, 0.6823], ["Ga", 0.2543, 0.2654, 0.6969], ["O", 0.4513, 0.3376, 0.5983], ["O", 0.3394, 0.4124, 0.3865], ["O", 0.3492, 0.373, 0.799], ["Zr", 0.2698, 0.9097, 0.0231], ["Ga", 0.489, 0.9712, 0.5039], ["O", 0.0249, 0.3616, 0.8541], ["O", 0.497, 0.0347, 0.1471], ["Ga", 0.8807, 0.8713, 0.6101], ["O", 0.1311, 0.1729, 0.7234], ["O", 0.2623, 0.0447, 0.3384], ["O", 0.0436, 0.3388, 0.3918], ["O", 0.6342, 0.3805, 0.1977], ["O", 0.3792, 0.8689, 0.4551], ["Ga", 0.671, 0.0144, 0.7022], ["Zr", 0.7142, 0.7934, 0.0774], ["O", 0.9319, 0.3093, 0.6155], ["O", 0.1396, 0.5287, 0.4518], ["O", 0.3655, 0.1444, 0.7237], ["Zr", 0.9046, 0.5899, 0.0801], ["O", 0.2644, 0.2392, 0.5044], ["O", 0.1783, 0.7299, 0.5557], ["Ga", 0.5992, 0.2548, 0.2775], ["Zr", 0.1402, 0.5647, 0.6242], ["O", 0.9581, 0.6118, 0.3775], ["O", 0.23, 0.976, 0.6094], ["O", 0.0691, 0.1083, 0.464], ["O", 0.0019, 0.8234, 0.7178], ["O", 0.563, 0.5649, 0.3684], ["O", 0.8082, 0.3927, 0.371]]}, "structure_after_r2scan": {"lattice_angstrom": [[11.388, -0.17, -0.375], [-0.17, 11.732, 0.114], [-0.375, 0.114, 11.424]], "sites_fractional": [["O", 0.7771, 0.6616, 0.1767], ["O", 0.975, 0.8878, 0.471], ["O", 0.4267, 0.5939, 0.1713], ["O", 0.0205, 0.0292, 0.2318], ["Ga", 0.966, 0.2374, 0.4815], ["Ga", 0.0267, 0.8645, 0.1842], ["Ga", 0.4158, 0.5512, 0.3333], ["Ga", 0.6821, 0.4537, 0.426], ["O", 0.1771, 0.2675, 0.1941], ["O", 0.5896, 0.3227, 0.4298], ["O", 0.8617, 0.1255, 0.4219], ["Ga", 0.5053, 0.1873, 0.6545], ["Zr", 0.6618, 0.6355, 0.6411], ["O", 0.743, 0.5057, 0.5754], ["Ga", 0.6833, 0.3608, 0.0618], ["Ga", 0.7181, 0.0828, 0.4783], ["Ga", 0.1976, 0.3794, 0.454], ["O", 0.6579, 0.118, 0.3212], ["O", 0.7855, 0.979, 0.5986], ["Ga", 0.953, 0.4619, 0.3428], ["O", 0.4189, 0.983, 0.9198], ["Ga", 0.4254, 0.2853, 0.4412], ["O", 0.3447, 0.8392, 0.174], ["Ga", 0.8497, 0.7224, 0.3166], ["O", 0.3605, 0.783, 0.7048], ["O", 0.4564, 0.2039, 0.0167], ["Ga", 0.3861, 0.1524, 0.1494], ["Zr", 0.3558, 0.9635, 0.7504], ["O", 0.8711, 0.8578, 0.2336], ["O", 0.9697, 0.5676, 0.6799], ["O", 0.7487, 0.3702, 0.7777], ["O", 0.4354, 0.1181, 0.5016], ["O", 0.9989, 0.6019, 0.9288], ["Ga", 0.4658, 0.2979, 0.8911], ["O", 0.534, 0.7279, 0.547], ["O", 0.7695, 0.77, 0.6871], ["O", 0.5532, 0.5413, 0.7422], ["O", 0.0299, 0.696, 0.1717], ["O", 0.5736, 0.7642, 0.0234], ["Ga", 0.2838, 0.5805, 0.0806], ["Ga", 0.2949, 0.8952, 0.3144], ["Ga", 0.2396, 0.0904, 0.4881], ["O", 0.7794, 0.4777, 0.0058], ["Zr", 0.1398, 0.6603, 0.3267], ["O", 0.144, 0.8357, 0.3132], ["O", 0.9787, 0.4588, 0.1776], ["O", 0.5642, 0.4131, 0.9488], ["O", 0.5191, 0.9609, 0.6725], ["Ga", 0.1524, 0.1165, 0.2114], ["O", 0.6754, 0.9934, 0.8711], ["Ga", 0.9733, 0.022, 0.3829], ["Ga", 0.6083, 0.9784, 0.2542], ["Zr", 0.5783, 0.0652, 0.989], ["O", 0.6158, 0.9383, 0.4252], ["O", 0.1034, 0.8915, 0.0524], ["O", 0.7066, 0.2152, 0.0059], ["O", 0.4331, 0.2362, 0.2755], ["O", 0.8467, 0.7516, 0.9664], ["Ga", 0.7398, 0.2269, 0.8469], ["Ga", 0.0951, 0.49, 0.8795], ["O", 0.1758, 0.3954, 0.6237], ["Ga", 0.1053, 0.8598, 0.581], ["O", 0.5693, 0.2004, 0.8154], ["Ga", 0.6763, 0.4831, 0.8593], ["O", 0.654, 0.1402, 0.613], ["O", 0.7694, 0.5943, 0.7951], ["O", 0.3106, 0.7093, 0.9896], ["O", 0.7659, 0.7468, 0.4495], ["Ga", 0.1283, 0.4057, 0.1563], ["O", 0.585, 0.8054, 0.2534], ["O", 0.1897, 0.5934, 0.7944], ["O", 0.3279, 0.6702, 0.3819], ["Ga", 0.3604, 0.7221, 0.5458], ["Ga", 0.9871, 0.2322, 0.7624], ["O", 0.2063, 0.5411, 0.2163], ["O", 0.8611, 0.1467, 0.8061], ["Ga", 0.8673, 0.4347, 0.6844], ["O", 0.2258, 0.874, 0.8444], ["O", 0.2508, 0.073, 0.0959], ["O", 0.6907, 0.9741, 0.1131], ["O", 0.3313, 0.5708, 0.6094], ["O", 0.1937, 0.4584, 0.0122], ["Ga", 0.6038, 0.7511, 0.4056], ["Ga", 0.2791, 0.7236, 0.8273], ["Zr", 0.9079, 0.7036, 0.8029], ["Ga", 0.4718, 0.7452, 0.138], ["Ga", 0.42, 0.461, 0.6832], ["Ga", 0.2492, 0.2616, 0.6968], ["O", 0.4655, 0.335, 0.605], ["O", 0.3462, 0.4195, 0.3903], ["O", 0.3491, 0.3645, 0.7974], ["Zr", 0.2643, 0.9124, 0.0194], ["Ga", 0.4901, 0.9717, 0.5111], ["O", 0.9933, 0.3808, 0.8241], ["O", 0.4885, 0.0308, 0.1529], ["Ga", 0.8533, 0.8442, 0.5709], ["O", 0.1299, 0.1781, 0.7527], ["O", 0.2588, 0.0495, 0.3308], ["O", 0.0465, 0.3349, 0.3853], ["O", 0.6443, 0.3769, 0.2054], ["O", 0.3755, 0.8716, 0.4559], ["Ga", 0.686, 0.0079, 0.7153], ["Zr", 0.7324, 0.8116, 0.0781], ["O", 0.9244, 0.3015, 0.6161], ["O", 0.1323, 0.5237, 0.4406], ["O", 0.3588, 0.1387, 0.7176], ["Zr", 0.9039, 0.5947, 0.0759], ["O", 0.2686, 0.245, 0.5077], ["O", 0.1722, 0.7256, 0.5381], ["Ga", 0.5976, 0.2558, 0.286], ["Zr", 0.139, 0.5635, 0.6169], ["O", 0.9594, 0.6218, 0.3723], ["O", 0.223, 0.9705, 0.6004], ["O", 0.0767, 0.1168, 0.4713], ["O", 0.9926, 0.8127, 0.6857], ["O", 0.5775, 0.5762, 0.3862], ["O", 0.8194, 0.3986, 0.3857]]}, "run_times": ["r²SCAN and HSE06 on the channel's crystal in our DFT code (4 atoms): 11 s on 16 vCPUs (Intel Xeon).", "melt, quench and vibrations of the glass with PET-MAD, 6 runs (117 atoms): 2,547 to 2,969 s each on 4 vCPUs (AMD EPYC).", "r²SCAN relaxation of the glass in our DFT code, 6 runs (117 atoms): 190 to 483 s each on 16 vCPUs (AMD EPYC, Intel Xeon).", "levels of the glass in our DFT code, once with HSE06 and twice with dielectric-dependent PBE0, 6 runs (117 atoms): 322 to 690 s each on 16 vCPUs (AMD EPYC, Intel Xeon).", "melt and quench of the insulator on the channel with PET-MAD, 10 runs (294 atoms): 1,564 to 2,361 s each on 16 vCPUs (AMD EPYC).", "r²SCAN relaxation of the stack in our DFT code, 10 runs (384 atoms): 300 to 1,093 s each on 16 vCPUs (AMD EPYC, Intel Xeon)."]}